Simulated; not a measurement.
{"formula": "C12H19Cl3N2O", "space_group": "P1", "property": "band gap", "method": {"name": "HSE06, without phonons or spin–orbit coupling, but for the values that name the coupling", "program": "dft", "known_error": "In our tests on crystals of molecules or rare-gas atoms, HSE06's gap was 2 to 4.6 eV narrower than our G₀W₀'s and 3.8 narrower than one measured band gap, though 0.3 above one edge of absorption."}, "notes": ["HSE06's band edges were sought on its k-mesh, at points where the ground state's bands lie at or near their edges, and where its own levels pointed to a narrower gap. So a place that symmetry doesn't fix is usually taken from those bands, and is only rough.", "Coordinates of k are in the reciprocal axes of the conventional cell."], "values": {"band_gap_eV": 4.63, "gap_type": "indirect, but nearly direct", "valence_top_at": "zone-boundary point k = (0, 0.5, 0)", "conduction_bottom_at": "near k = (0.11, 0.08, −0.11)", "least_direct_gap_eV": 4.64, "least_direct_gap_at": "near k = (0.08, −0.49, 0)", "band_gap_with_spin_orbit_eV": 4.63}, "structure": {"cell": {"a": 6.847, "b": 9.072, "c": 11.712, "alpha": 76.67, "beta": 88.15, "gamma": 86.66}, "sites": [["C", "1a", 0, 0, 0], ["C", "1a", 0.0058, 0.474, 0.9117], ["C", "1a", 0.0077, 0.3306, 0.6008], ["C", "1a", 0.0085, 0.1444, 0.3094], ["C", "1a", 0.0791, 0.0571, 0.6589], ["C", "1a", 0.1025, 0.4484, 0.2975], ["C", "1a", 0.1285, 0.2042, 0.652], ["C", "1a", 0.1424, 0.6126, 0.2937], ["C", "1a", 0.1734, 0.6969, 0.166], ["C", "1a", 0.1842, 0.1804, 0.3526], ["C", "1a", 0.2115, 0.9645, 0.0374], ["C", "1a", 0.2314, 0.3285, 0.3478], ["C", "1a", 0.3075, 0.1068, 0.051], ["C", "1a", 0.3311, 0.8911, 0.9519], ["C", "1a", 0.6746, 0.5835, 0.9589], ["C", "1a", 0.6987, 0.371, 0.8563], ["C", "1a", 0.7769, 0.1525, 0.5636], ["C", "1a", 0.7952, 0.5116, 0.8729], ["C", "1a", 0.8292, 0.2993, 0.5582], ["C", "1a", 0.8449, 0.7792, 0.7464], ["C", "1a", 0.851, 0.8691, 0.6189], ["C", "1a", 0.8852, 0.2689, 0.2572], ["C", "1a", 0.9018, 0.03, 0.6142], ["C", "1a", 0.9284, 0.4174, 0.2516], ["H", "1a", 0.005, 0.3944, 0.9972], ["H", "1a", -0.002, 0.5573, 0.5312], ["H", "1a", 0.0093, 0.6642, 0.3267], ["H", "1a", 0.0408, 0.6944, 0.1177], ["H", "1a", 0.0795, 0.5742, 0.9205], ["H", "1a", 0.0917, 0.4222, 0.8496], ["H", "1a", 0.113, 0.7806, 0.5857], ["H", "1a", 0.1234, 0.9041, 0.2152], ["H", "1a", 0.1827, 0.964, 0.6948], ["H", "1a", 0.1957, 0.4936, 0.6123], ["H", "1a", 0.2312, 0.1579, 0.1169], ["H", "1a", 0.2972, 0.644, 0.1266], ["H", "1a", 0.2615, 0.7943, 0.933], ["H", "1a", 0.3051, 0.19, 0.9673], ["H", "1a", 0.3473, 0.9741, 0.8691], ["H", "1a", 0.3603, 0.8549, 0.1884], ["H", "1a", 0.3664, 0.3504, 0.3851], ["H", "1a", 0.4177, 0.6529, 0.3209], ["H", "1a", 0.4596, 0.0789, 0.0766], ["H", "1a", 0.4764, 0.8541, 0.9866], ["H", "1a", 0.5305, 0.6228, 0.9232], ["H", "1a", 0.5477, 0.4003, 0.8291], ["H", "1a", 0.6553, 0.4985, 0.0403], ["H", "1a", 0.6384, 0.1344, 0.528], ["H", "1a", 0.6501, 0.628, 0.7212], ["H", "1a", 0.7066, 0.8695, 0.5813], ["H", "1a", 0.6983, 0.2866, 0.9394], ["H", "1a", 0.745, 0.678, 0.9807], ["H", "1a", 0.7333, 0.8316, 0.795], ["H", "1a", 0.7769, 0.3208, 0.7905], ["H", "1a", 0.8223, 0.509, 0.2165], ["H", "1a", 0.827, 0.9809, 0.2917], ["H", "1a", 0.8868, 0.574, 0.697], ["H", "1a", 0.9155, 0.055, 0.0607], ["H", "1a", 0.926, 0.8983, 0.9951], ["H", "1a", 0.9875, 0.7763, 0.786], ["H", "1a", 0.9985, 0.0762, 0.9129], ["H", "1a", 1.0004, 0.9223, 0.3924], ["O", "1a", 0.2967, 0.6277, 0.3663], ["O", "1a", 0.983, 0.7964, 0.5496], ["N", "1a", 0.0538, 0.4766, 0.5985], ["N", "1a", 0.2173, 0.8576, 0.1585], ["N", "1a", 0.7929, 0.6209, 0.7525], ["N", "1a", 0.9658, -0.0046, 0.3142], ["Cl", "1a", 0.3447, 0.0297, 0.4142], ["Cl", "1a", 0.3513, 0.237, 0.706], ["Cl", "1a", 0.3573, 0.6971, 0.6955], ["Cl", "1a", 0.6527, 0.7807, 0.2169], ["Cl", "1a", 0.6644, 0.233, 0.2022], ["Cl", "1a", 0.6718, 0.4523, 0.4984]], "relaxed_in": "r²SCAN+rVV10", "starting_structure": "a measured one from the Crystallography Open Database"}, "ground_state": {"method": "r²SCAN+rVV10", "program": "dft", "energy_above_hull_meV_per_atom": 175, "band_gap_eV": 3.81, "magnetic_order": "none"}, "notes_on_the_results": {"notes": ["Spin–orbit coupling doesn't change the gap in r²SCAN on this structure, and so is taken not to change HSE06's."]}, "run_times": {"this_property": ["HSE06 single point with band energies (74 atoms, 8 k-points, bands at 6 k-points): 60 s on 32 vCPUs (Intel Xeon).", "r²SCAN single point, 2 runs (74 atoms): 21 s (18 k-points) and 67 s (60 k-points) on 16 vCPUs (Intel Xeon).", "r²SCAN single point with band energies, 2 runs (74 atoms, 18 k-points): 36 s (bands at 22 k-points) and 47 s (bands at 84 k-points) on 16 vCPUs.", "r²SCAN+SOC single point with band energies (74 atoms, 18 k-points, with a search for the band edges over many further k-points): 4.7 min on 16 vCPUs (AMD EPYC).", "Together these used 2.5 vCPU-hours.", "Of these, the runs added for a study of the band edges with spin–orbit coupling (methods run: r²SCAN, r²SCAN+SOC) used 2.0 vCPU-hours.", "A calculation may also rest on runs that weren't added for it."]}}